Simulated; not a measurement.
{"defect": "a dangling bond on Si, backed by two Si and one Ge", "passivant": "F", "place": "0.5 Å into the Si₀.₇₅Ge₀.₂₅ from interface 1, the upper (001) face of Si₀.₇₅Ge₀.₂₅ under SiO₂", "stack": "HfO₂/SiO₂ on Si₀.₇₅Ge₀.₂₅(001)", "series": ["one dangling bond's passivants (at H104, a dangling bond on Si, backed by two Si and one Ge) in a stack of HfO₂/SiO₂ on Si₀.₇₅Ge₀.₂₅(001), by the passivant", "F on the dangling bonds in a stack of HfO₂/SiO₂ on Si₀.₇₅Ge₀.₂₅(001)", "F, at the dangling bond that H104 leaves in a stack of HfO₂/SiO₂ on Si(001), and in stacks of the same bonding, by the channel's share of Ge"], "model": "The clean cell has 289 atoms and is 10.9 × 10.9 Å in the plane. It repeats 16 Å of Si₀.₇₅Ge₀.₂₅, 6 Å of amorphous SiO₂, 10 Å of amorphous HfO₂ and 6 Å of amorphous SiO₂, with no vacuum. The cell is a periodic stack of 16 Å of Si₀.₇₅Ge₀.₂₅(001), at Si's r²SCAN lattice in the plane, and 10 Å of amorphous HfO₂, of about 9.5 g/cm³, with 6 Å of amorphous SiO₂ between them on each side. The alloy is ordered, and its outermost plane on each face is all Si. The channel's two faces have 24 Si–O and 4 Si–H bonds, and 2 Si–Si between their own atoms. The film has just enough oxygen to close every shell. The learned potentials NEP89 and PET-MAD melted the film and cooled it over about 160 ps, with restraints that kept the faces' chosen bonds, the layers and a small dipole, and kept it from crystallising. It was chosen from several such quenches for a clean gap and a weak field in the channel, in r²SCAN, as HfO₂/SiO₂ on Si(001), whose elements were then changed. r²SCAN made and undid 12 defects in it, to let it settle, and relaxed its atoms and its period. A real interface has many local structures, and this is only one model.", "method": "Plane-wave PAW DFT in our DFT code, with waves that fade out about a cutoff of 510 eV and end at 561, the one k-point (¼, ¼, ¼) and 0.01 eV of Gaussian smearing. The meta-GGA r²SCAN and the screened hybrid HSE06 each relaxed all the atoms, at a fixed lattice. The learned potential PET-MAD, which knows no charge, relaxed 11 starts of the bare defect and 40 with the passivant, and proposed their forms. Rough neutral single points, and then the relaxed states' orbitals, suggested which charges could be stable with the Fermi level between about -1.6 and 2.5 eV on HSE06's scale below. No charge past ±4 was tried, nor past ±2 in a cell that differs from the clean one only by an O atom or an added H. r²SCAN relaxed the likeliest forms, and any that were built by rule, with the charge +1, 0 or −1 when bare and 0, −1 or −2 with the passivant. In each charge that the passivated one held, it also relaxed any new form among the lowest two that another learned potential found from those forms and 32 or more distortions. For the passivated defect that search had two rounds, whose starts and forms are counted together, repeats included. The second had more and other distortions, and handed up to twice as many forms to r²SCAN. HSE06 relaxed the lowest of them, and further starts. Each charge's lowest state was then solved again with a free spin and a search for lower electronic states. A charge counts only if it stays at the defect, and its periodic images are removed by this study's own solution of Komsa and Pasquarello's model for layered dielectrics. The single points are only of the charges that HSE06 holds. So small a cell can't show a shallow level. A layer's band edges are calculated apart, in the same functional on a k-mesh, and lined up by the potential at its inner atoms. They are the bulk material's, and lack a thin layer's confinement, though a monolayer's are those of the lone sheet. A crystal's have r²SCAN's shift from spin–orbit coupling, which nothing else has, and a glass's lie in the tails of its bands. No energy has vibrations or temperature.", "known_errors": "Against 10 measured activation energies of H₂'s reaction with dangling bonds and of the H's loss, with zero-point terms, HSE06 was 0.35 eV off on average (16% of their size). That missed our marks, but beat predicting no change between like cases. The others' mean misses were: HISS 0.36 eV (17%), r²SCAN 0.39 eV (18%). At the Si and Ge of a channel, its barriers counted from H₂ in the gas were on average 0.33 eV too low (21%), and its energies to free an H atom 0.48 eV too high (18%). Some of the measured barriers count from H₂ dissolved in the oxide, which could move that first error by 0.1 eV (6%) either way. Those are all in Si, SiGe, SiC or SiO₂, and no other material's, passivant's or step's energy was checked. r²SCAN's anharmonic X–H stretches were on average 2.6% from 12 measured ones, some of them on free surfaces. That failed our check, as it did no better between like cases than predicting no change. Against 10 measured levels of dangling bonds at Si and SiC under SiO₂, HSE06 was 0.58 eV off on average (28% of the gap). That failed our check, as it did no better between like cases than predicting no change. On Si its +1/0 levels were on average 0.31 eV too low (28%), and its 0/−1 levels 0.13 eV too high (12%). On SiC those of a C adatom over a second-layer C, which may not be the measured centre, were 2.01 eV too high (62%). Against 46 measured levels of main-group defects in bulk crystals, placed in the middle of such stacks' channels, HSE06 gave a value for 43, and was 0.13 eV off on average (7% of the gap). That missed our marks, but beat predicting no change between like cases. Against 24 measured levels of transition metals placed likewise, HSE06 was 0.18 eV off on average (13% of the gap). That passed our check. Against 9 measured levels in insulators, which are less surely assigned, HSE06 gave a value for 7, and was 0.54 eV off on average (8% of the insulator's calculated gap), mostly too low. That missed our marks, but beat predicting no change between like cases. Against 36 measured valence offsets at insulators, HSE06 was 0.73 eV off on average (36% of their size), mostly too low. That missed our marks, but beat predicting no change between like cases. HSE06's isotropic hyperfine couplings were a median of 22% from 9 measured ones. That missed our marks, but beat predicting no change between like cases. This stack's HSE06 barrier for holes from amorphous HfO₂ into amorphous SiO₂, as a mean over its interfaces, is 0.54 eV (53%) under the median of 2 laboratories' measurements. A 4×4 k-mesh moved r²SCAN's formation energies of seven defects by up to 0.03 eV (about 1%) in a stack on Si that is 12 Å wide, and a Si vacancy's by 0.18 eV (about 5%) in one of 11 Å. The search for forms had one round unless the method says two, and it can miss a lower one, above all in a glass. After one round, a harder search put some charge over 0.1 eV lower in r²SCAN in 18 of 70 random defects, by 0.55 eV on average (19% of those formation energies) and up to 1.3. After two, a third round did so in 8 of 50 others, by 0.47 eV on average (23% of those formation energies) and up to 1.0. A state with fewer than two unpaired electrons had our DFT code's light search for lower electronic states, and its standard one lowered none of 180 such states. In 139 defects, VASP's r²SCAN levels on the same structures differed by 0.02 eV on average (0.8% of the first layer's HSE06 gap). In 73 cases drawn at random, a wider search from another seed found a passivated form over 0.1 eV lower in r²SCAN for 21, by up to 3.44 eV (74% of its binding energy). In 69 cases, VASP's r²SCAN binding energy on the same structures differed by 0.03 eV on average (0.5%).", "notes": ["The stack was built round an H atom at this site, so a larger passivant may have less room than one that was there as the insulator grew.", "In each charge the search preferred forms in which the passivant stays as a cap on that atom. One with other bonds can be lower.", "The lone interstitial: In HSE06's charge +1 it brings the new bonds Si52–F290 and Si63–F290. In HSE06's charge −1 it brings the new bond Si52–F290.", "Bare: At a level outside the gap of Si₀.₇₅Ge₀.₂₅, one of the two charges would in time give its carrier to those bands. It stays at the defect here, since this thin cell's gap is wider or its own atoms hold it.", "With the passivant: Other charges were tried only in r²SCAN, which gave none that HSE06 took up. This cell can't show a shallow level.", "With the passivant: The defect may have further levels in its own layer's wider gap, since a charge whose orbital lies in the bands of Si₀.₇₅Ge₀.₂₅ can't be kept on it here."], "conventions": "Edges, levels and orbitals count from each functional's own valence edge of Si₀.₇₅Ge₀.₂₅, where that layer comes nearest to the bare defect, though a lone interstitial inside that layer counts from the edge at its own place. A built-in field makes that edge vary with depth, which moves any energy that changes the charge. A binding energy is what it takes to remove the passivant, and a reaction energy is negative where passivation gives energy off. An energy at an edge or at mid-gap has the Fermi level there in Si₀.₇₅Ge₀.₂₅, and each defect in its lowest held charge. Atoms keep their numbers in the clean stack, added ones follow those, and z runs across the layers. Each near atom is at its periodic image nearest the defect, so a bond may cross the cell's edge. An IAO charge is an atom's charge in our DFT code's intrinsic atomic orbitals.", "band_edges_eV": {"HSE06": {"Si₀.₇₅Ge₀.₂₅": {"valence": 0.0, "conduction": 0.91}, "amorphous SiO₂": {"valence": -4.22, "conduction": 3.26}, "amorphous HfO₂": {"valence": -3.46, "conduction": 2.1}}, "HISS": {"Si₀.₇₅Ge₀.₂₅": {"valence": 0.0, "conduction": 1.17}, "amorphous SiO₂": {"valence": -4.73, "conduction": 3.81}, "amorphous HfO₂": {"valence": -3.91, "conduction": 2.45}}, "TASK": {"Si₀.₇₅Ge₀.₂₅": {"valence": 0.0, "conduction": 0.84}, "amorphous SiO₂": {"valence": -3.99, "conduction": 4.51}, "amorphous HfO₂": {"valence": -3.18, "conduction": 2.13}}, "r²SCAN": {"Si₀.₇₅Ge₀.₂₅": {"valence": 0.0, "conduction": 0.57}, "amorphous SiO₂": {"valence": -3.6, "conduction": 2.76}, "amorphous HfO₂": {"valence": -2.92, "conduction": 1.53}}, "G₀W₀ from HSE06, in the bulk crystal, on HSE06's scale, with no like correction to the defect's levels": {"known_error": "G₀W₀'s edges aren't shown to be better than the hybrids'. It has no vertex terms or vibrations, its gap of Si is 1.41 eV, or 26% over the 1.12 measured at room temperature, and a start from r²SCAN made seven crystals' gaps 6 to 15% narrower.", "Si₀.₇₅Ge₀.₂₅": {"valence": -0.55, "conduction": 0.63}}}, "binding_energy_eV": {"against a free F atom": {"with both in charge 0": {"HSE06": 5.69, "HISS": 5.79, "r²SCAN": 5.8}, "at the valence edge": {"HSE06": 5.69, "HISS": 5.79, "r²SCAN": 5.8}, "at mid-gap": {"HSE06": 5.69, "HISS": 5.79, "r²SCAN": 5.8}, "at the conduction edge": {"HSE06": 5.34, "HISS": 5.51, "r²SCAN": 5.57}}, "against interstitial F, as found at one place 6.5 Å into the Si₀.₇₅Ge₀.₂₅": {"at the valence edge, where HSE06 gives that the charge +1": {"HSE06": 2.64, "r²SCAN": 2.73}, "at mid-gap, where HSE06 gives that the charge +1": {"HSE06": 3.09, "r²SCAN": 3.02}, "at the conduction edge, where HSE06 gives that the charge −1": {"HSE06": 2.64, "r²SCAN": 2.73}}}, "reaction_energy_at_mid-gap_eV": {"exchanging atoms with F₂ molecules": {"HSE06": -4.91, "HISS": -5.15, "r²SCAN": -4.95}, "from HF, giving off 1/2 H₂": {"HSE06": -2.01, "HISS": -2.11, "r²SCAN": -2.13}}, "effect on the gap of Si₀.₇₅Ge₀.₂₅": {"bare, it has a deep level in the gap; with the passivant, it is neutral across the gap": ["HSE06", "HISS", "r²SCAN"]}, "lowest_held_charges_as_the_Fermi_level_rises_through_that_gap": {"bare": {"HSE06": ["0", "−1"], "HISS": ["0", "−1"], "TASK": ["0", "−1"], "r²SCAN": ["0", "−1"]}, "passivated": {"HSE06": ["0"], "HISS": ["0"], "r²SCAN": ["0"]}}, "charge_transition_levels_eV": {"bare": {"+1/0": {"HSE06": -0.08, "HISS": -0.05, "TASK": -0.45, "r²SCAN": -0.27}, "0/−1": {"HSE06": 0.57, "HISS": 0.9, "TASK": 0.31, "r²SCAN": 0.34}}, "passivated": "No deep level was found."}, "agreement_of_the_functionals": {"spread_of_the_binding_energy_at_mid-gap": "0.11 eV, or 2% of HSE06's binding energy", "all_give_the_reaction_with_the_elements_one_sign": true, "all_give_one_effect_on_the_gap": true}, "bare_at_mid-gap_in_HSE06": [{"charge": "0", "net_spin_moment_mu_B": 1, "atoms": [{"atom": "Si93", "bonds_angstrom": {"Si82": 2.346, "Ge87": 2.401, "Si92": 2.421}, "bond_angles_degrees": [106.7, 109.2, 112.4], "iao_charge": -0.02, "iao_charge_in_the_clean_stack": 0.09}], "largest_move_of_a_host_atom_angstrom": {"within 5 Å": 0.06, "beyond": 0.01}, "hirshfeld_spins": {"Si93": 0.59}, "hyperfine_couplings_MHz": [{"atom": "Si93", "isotope": "Si-29", "isotropic": -286.3, "principal_values": [-421.9, -219.5, -217.4]}, {"atom": "Si92", "isotope": "Si-29", "isotropic": -21.7, "principal_values": [-32.9, -17.0, -15.1]}, {"atom": "Ge79", "isotope": "Ge-73", "isotropic": -24.8, "principal_values": [-27.2, -24.0, -23.1]}, {"atom": "Ge74", "isotope": "Ge-73", "isotropic": -18.1, "principal_values": [-21.0, -16.9, -16.5]}], "localised_orbitals": [{"eV": -0.47, "spin": "up", "filling": 1.0, "share_on_the_near_atoms": 0.48, "largest_shares": {"Si93": 0.22, "Ge79": 0.04, "Si71": 0.04, "Ge87": 0.04}}, {"eV": 0.95, "spin": "down", "filling": 0.0, "share_on_the_near_atoms": 0.72, "largest_shares": {"Si93": 0.4, "Si92": 0.06}}], "included_correction_for_periodic_images_eV": 0.0}], "passivated_in_HSE06": [{"charge": "0", "net_spin_moment_mu_B": 0, "atoms": [{"atom": "F290", "bonds_angstrom": {"Si93": 1.609}, "iao_charge": -0.54}, {"atom": "Si93", "bonds_angstrom": {"F290": 1.609, "Si82": 2.363, "Ge87": 2.41, "Si92": 2.445}, "bond_angles_degrees": [106.2, 107.7, 108.5, 110.7, 111.1, 112.5], "iao_charge": 0.64, "iao_charge_in_the_clean_stack": 0.09}], "new_bonds_angstrom": {"Si93–F290": 1.61}, "largest_move_of_a_host_atom_angstrom": {"within 5 Å": 0.03, "beyond": 0.01}, "included_correction_for_periodic_images_eV": 0.0, "near_atoms_angstrom": {"Si93": [-0.11, -0.22, -0.76], "F290": [0.11, 0.22, 0.76], "Si82": [-0.87, 1.6, -2.07], "Si92": [-1.92, -1.88, -0.79], "Ge87": [1.89, -1.11, -1.78], "O103": [-2.68, -1.98, 0.69], "Si90": [-2.52, 2.76, -0.9], "O105": [3.01, 2.45, 0.52], "O98": [-3.59, 1.62, -0.41], "O289": [2.32, 1.76, 3.0], "Ge79": [0.51, -2.43, -3.37], "O214": [-3.2, -0.36, 2.7], "O120": [-2.5, 2.17, 2.62], "Ge74": [-2.21, 0.36, -3.62], "Si84": [-0.93, -3.73, -1.94], "Si83": [-3.52, -1.04, -2.26], "O201": [1.51, -0.56, 4.01], "O220": [1.32, 3.8, 1.92], "Si251": [2.7, 2.97, 2.03]}}], "higher_forms_with_the_passivant": {"charge 0": {"r²SCAN": [{"eV_higher": 2.55, "net_spin_moment_mu_B": 0, "new_bonds_angstrom": {"Si83–O103": 1.64, "Si92–Si275": 2.58, "Si93–F290": 1.61}, "broken_bonds_angstrom": {"Si83–Si92": 3.06, "O103–Si275": 3.09}}]}}, "charges_tried_and_not_held_with_the_passivant": {"r²SCAN": {"−2": "an electron lay in the stack's own empty states, wholly or in part"}}, "run_times": ["r²SCAN relaxation in our DFT code, 25 runs (288 to 290 atoms): 147 to 1,584 s each on 16 vCPUs (AMD EPYC, AMD EPYC 9755, AMD EPYC 9R45, Intel Xeon, Intel Xeon 6975P-C).", "search of the defect's forms with the learned potential PET-MAD, 5 runs (288 to 290 atoms): 183 to 619 s each on 16 vCPUs (AMD EPYC, Intel Xeon).", "r²SCAN single point with a search for lower states in our DFT code, 8 runs (288 to 290 atoms): 213 to 703 s each on 32 vCPUs (AMD EPYC, AMD EPYC 9755, Intel Xeon).", "r²SCAN rough single points on the proposed forms in our DFT code, 8 runs (288 to 290 atoms): 98 to 413 s each on 16 vCPUs (AMD EPYC, Intel Xeon, Intel Xeon 6975P-C).", "r²SCAN relaxation in our DFT code, 13 runs (288 to 290 atoms): 204 to 1,213 s each on 32 vCPUs (AMD EPYC, AMD EPYC 9755, Intel Xeon).", "HSE06 relaxation in our DFT code, 6 runs (289 to 290 atoms): 313 to 1,399 s each on 32 vCPUs (AMD EPYC, Intel Xeon).", "HSE06 single point with a search for lower states in our DFT code, 4 runs (288 to 289 atoms): 69 to 87 s each on one H200.", "HSE06 relaxation in our DFT code, 3 runs (288 atoms): 26 to 40 s each on one H200.", "HISS single point with a search for lower states in our DFT code, 3 runs (288 atoms): 90 to 106 s each on one H200.", "HISS single point with a search for lower states in our DFT code, 2 runs (289 atoms): 101 to 105 s each on one H100.", "TASK single point with a search for lower states in our DFT code, 4 runs (288 to 289 atoms): 205 to 463 s each on 32 vCPUs (AMD EPYC).", "relaxations with a learned potential, and not DFT, 8 runs (289 to 290 atoms): 4 to 14 s each on one shared H100.", "HSE06 single point with a search for lower states in our DFT code, 3 runs (289 to 290 atoms): 74 to 82 s each on one H100.", "HSE06 single point with a search for lower states in our DFT code (290 atoms): 1,236 s on 60 vCPUs (AMD EPYC).", "r²SCAN relaxation in our DFT code (289 atoms): 15 s on one H100."]}